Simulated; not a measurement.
{"film": "amorphous In–Ga–Zn oxide (In:Ga:Zn = 2:1:2)", "defect": "an oxygen vacancy", "method": "Plane-wave PAW DFT in VASP 6.6.1, with the potentials In_d, Ga_d_GW, Zn, O and H, at 450 eV, in a periodic amorphous cell of about 72 metal atoms, made self-consistent at the one k-point (¼, ¼, ¼). Each run begins with a rough one in PBEsol, which in a charged cell gives a BRMIX warning, as it starts from neutral atoms. Every run is a single point at a structure that r²SCAN relaxed in our DFT code, in a cell that a learned potential had quenched. A defect's structure is a minimum from a search about one site. It needn't be the lowest there, nor its charge the stable one. The cell has one defect for about 100 O, and a uniform background cancels any charge. Its O are matched to the perfect film's by the least movement, which also names any vacant site, and a distance from the defect is from the nearest of that site and its H. r²SCAN and LAK are meta-GGAs, and HSE06 is a screened hybrid. A shift is a core electron's binding energy, as XPS sees it, less its element's mean in the perfect cell. An initial-state shift has no hole, and is that of the depth of r²SCAN's 1s level, for the metals too. A shift with the hole comes from the cost in total energy of taking an electron from one atom's O 1s, In 3d, Ga 2p or Zn 2p shell and out of the cell, while the valence electrons relax, without spin, and the atoms and the other core electrons are held. That cost less the 1s level's depth is set against its mean over eight O, or two atoms of that metal, drawn at random from the perfect cell, and the difference is added to the initial-state shift. A defect's cell is aligned with the perfect one on the levels of the half of the atoms that lie furthest from the defect. The atoms described are any hydroxyl's O, the nearest metal to any H on metal and, where electrons are trapped, the nearby metal or pair of metals whose spheres gain most s electrons in r²SCAN. Beside an H, those must also match the metals that hold the electrons in our DFT code. If that leaves no O or no metal, the most changed one is added, which is that within 4 Å whose 1s level the defect moves most, up or down. In, Ga and Zn count as bonded to O within 2.65, 2.35 and 2.5 Å, and to H within 2.45, 2.2 and 2.25, and H to O within 1.3.", "film's_making": "The film is modelled by 7 cubic, periodic and stoichiometric cells of 161 atoms, with no surface and no hydrogen of their own. A learned potential cooled each from a melt, at 10 K/ps from 1,900 to 700 K, at no pressure. 1 more of this film's cells was dropped for beginning to crystallise. r²SCAN relaxed the cells to zero pressure, though a cube keeps a shear stress of about 1 GPa, and aged them: it put a vacancy (neutral, and +2) or a proton at each O, or a hydride beside each metal atom, relaxed, undid that and relaxed again, and kept any form that was over 0.04 eV lower with no O–O or metal–metal bond. A wider search can still find lower ones. A sputtered or ALD film isn't made so, and its structure may differ.", "known_errors": "An initial-state shift can have the wrong sign beside a defect: in our first 450 or so defects, r²SCAN's hole added 0.4 to 1.0 eV at a hydroxyl, and took 0.3 to 1.0 eV from a metal with trapped electrons, 0.2 ± 0.1 from a hydride's metal and 0.1 ± 0.2 from an O beside a vacancy. Beside a charged defect that was alone, with no free carriers, the shifts would be roughly 0.2 eV higher for each positive charge and lower for each negative one, which can be 100% of them, and that isn't added. The few drawn atoms leave the zero of the shifts with a hole unsure by about 0.04 eV, or 8% of a shift of 0.5 eV. In five defects' cells, a cutoff of 600 eV or four k-points moved r²SCAN's shifts by at most 0.01 eV, or 2% of their mean size. Between gases, such shifts were within about 5% of those of PySCF with all electrons, though each metal had only two or three gases. No larger cell was tried, and no second code has repeated a film.", "lab_check": "Against hydroxyls' measured O 1s shifts in eight crystalline hydroxides and oxyhydroxides, r²SCAN's were 14% (0.16 eV) off on average, mostly too small, which passes our bar of 25%. LAK's and HSE06's were 12% off. In amorphous InGaZnO₄, ZnGa₂O₄ and ZnAl₂O₄, seven separations of O 1s from a metal's line, less the same in that metal's own oxide, were 92% (0.23 eV) off in r²SCAN, which misses that bar, though the sources themselves scatter by 0.1 to 0.3 eV. The shifts of metal–metal bonds in GaSe and InSe had the right sign and were 33% too small, but are too few for a test. No shift at a vacancy or a hydride was checked.", "series": "XPS shifts: oxygen vacancies in amorphous In–Ga–Zn oxide (In:Ga:Zn = 2:1:2)", "cell": {"name": "cell 3, site 140", "atoms_with_no_defect": "In28 Ga14 Zn28 O91", "side_Å": 12.62, "film's_density_g/cm³": 6.03}, "charge": "+2", "metals_about_the_vacant_site_in_the_perfect_film": "In2Zn2", "atoms_within_4_Å_of_the_defect_or_described_below,_by_their_numbers_in_this_cell,_xyz_in_Å": "the vacant site: 0.00 0.00 0.00; Zn 46: -1.00 1.21 0.84; O 88: -1.86 0.37 -0.67; In 11: 0.30 -2.04 0.95; O 152: 1.10 0.65 -2.00; O 93: 0.24 2.72 0.43; O 113: -0.04 0.91 2.64; O 102: -1.57 -2.36 0.25; Zn 47: 1.74 2.14 -0.81; In 7: -1.16 0.23 -2.68; O 77: 1.89 -1.32 2.01; O 83: 1.83 -2.30 -1.05; Zn 61: 2.66 -0.59 -1.63; O 92: 2.69 1.71 0.90; Zn 58: 3.24 -0.05 1.45; O 107: -2.75 1.32 1.85; In 8: -3.58 -0.32 0.31; O 135: -0.94 -2.02 -2.85; In 23: 1.38 2.52 2.38; O 84: -0.76 -2.24 2.89; Zn 69: 1.25 -0.35 3.56", "atoms": [{"line": "O 1s of atom 88", "is": "the most changed O within 4 Å", "neighbours_(and_how_many_O_each_metal_has)": "Zn at 1.93 Å (4 O), In at 2.09 Å (5 O), In at 2.14 Å (6 O)", "from_the_defect_Å": 2.01, "in_the_perfect_film": "Zn at 2.00 Å (4 O), In at 2.05 Å (6 O), In at 2.09 Å (5 O)", "moved_from_there_Å": 0.94, "initial-state_shift_in_r²SCAN_eV": -0.09, "of_which_the_change_from_the_perfect_film_eV": 0.46, "shift_with_the_hole_eV": {"r²SCAN": -0.34, "LAK": -0.31, "HSE06": -0.32}}, {"line": "In 3d of atom 11", "is": "the most changed metal within 4 Å", "neighbours": "O at 2.03, 2.04, 2.10, 2.22 and 2.53 Å; nearest metal Zn at 3.04 Å", "from_the_defect_Å": 2.27, "in_the_perfect_film": "O at 2.09, 2.11, 2.11, 2.13 and 2.18 Å; nearest metal Zn at 3.06 Å", "moved_from_there_Å": 0.24, "initial-state_shift_in_r²SCAN_eV": 0.23, "of_which_the_change_from_the_perfect_film_eV": 0.56, "shift_with_the_hole_eV": {"r²SCAN": 0.14, "LAK": 0.13, "HSE06": 0.2}}], "other_atoms_within_4_Å": {"columns": "the atom (and its neighbours), its distance from the defect in Å, its initial-state shift in r²SCAN, and the change in that from the perfect film, in eV", "rows": ["Zn 46 (4 O) 1.78 0.50 0.16", "O 152 (InZn3) 2.37 0.27 -0.17", "O 93 (InGaZn2) 2.76 0.44 0.08", "O 113 (In2Zn2) 2.79 0.13 -0.03", "O 102 (In3, was In4) 2.85 -0.14 0.15", "Zn 47 (4 O) 2.88 0.33 -0.18", "In 7 (6 O, was 5 O) 2.93 0.23 -0.11", "O 77 (InZn3) 3.06 0.17 0.30", "O 83 (In2GaZn, was InGaZn) 3.12 0.17 0.28", "Zn 61 (4 O) 3.17 0.14 0.00", "O 92 (In2Zn2) 3.31 0.07 -0.12", "Zn 58 (4 O) 3.55 -0.22 -0.09", "O 107 (In2GaZn) 3.57 0.30 -0.11", "In 8 (5 O, was 6 O) 3.61 0.29 0.24", "O 135 (In4) 3.62 0.28 -0.08", "In 23 (6 O) 3.73 -0.15 -0.16", "O 84 (In3) 3.74 -0.46 0.00", "Zn 69 (4 O) 3.79 0.04 0.08"]}, "initial-state_shifts_in_r²SCAN_of_the_cell's_90_O": {"mean_change_from_the_perfect_film_of_the_11_within_4_Å_eV": 0.07, "greatest_eV": {"here": 0.76, "at_the_same_sites_in_the_perfect_film": 0.59}, "number_over_+0.8_eV": {"here": 0, "at_the_same_sites_in_the_perfect_film": 0}}, "rough_addition_to_the_shifts_beside_the_defect_if_it_were_alone,_with_no_background_or_free_carriers,_as_a_point_charge_in_the_film's_calculated_static_permittivity_eV": 0.4, "mean_seconds_for_one_hole_on_16_vCPUs,_with_the_last_two_starting_from_r²SCAN's_orbitals": {"the start in PBEsol": 203, "r²SCAN": 395, "LAK": 486, "HSE06": 2144}, "run_times": ["r²SCAN ground state, with core levels and field gradients, in VASP, 2 runs (160 to 161 atoms): 564 to 594 s each on 16 vCPUs (AMD EPYC).", "single points with a core hole in r²SCAN, then LAK, then HSE06, in VASP, 2 runs (160 atoms): 2,865 to 3,593 s each on 16 vCPUs (Intel Xeon).", "LAK ground state, with core levels and field gradients, in VASP (160 atoms): 516 s on 16 vCPUs (Intel Xeon).", "HSE06 ground state, with core levels and field gradients, in VASP (160 atoms): 3,366 s on 16 vCPUs (AMD EPYC)."]}